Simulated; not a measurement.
{"formula": "LaYCo4B4", "space_group": "P4/mmm", "property": "plasma frequency and Fermi velocity", "method": {"name": "r²SCAN", "program": "The DFT code and BoltzTraP2 26.3.1", "known_error": "In our tests on 28 metals, its plasma frequencies missed the measured ones by 13% in the median and were mostly too high, most of all in the magnets Fe and FeSn, at 1.7 and 2.6 times the measured."}, "notes": ["BoltzTraP2 interpolated the bands from 400 irreducible k-points. The sums over the Fermi surface are at 300 K, without spin–orbit coupling. The plasma frequency is Drude's, unscreened. All electrons are taken to have one mean free path λ, which isn't calculated. Correlations that make electrons heavier are left out.", "The remaining notes are on the crystal's structure and ground state.", "r²SCAN puts the magnetic metals Cr, Fe and Co too low in energy beside many of their compounds, so one that has been made can seem unstable, most of all where that element is among its competing phases."], "values": {"plasma_frequency_eV": 3.32, "rms_fermi_velocity_1e5_m_per_s": 3.56, "resistivity_times_mean_free_path_1e-16_ohm_m2": 17.3, "lowest_plasma_frequency_eV": 3.11, "highest_plasma_frequency_eV": 3.7, "resistivity_times_mean_free_path_along_best_axis_1e-16_ohm_m2": 14.0, "resistivity_times_mean_free_path_along_worst_axis_1e-16_ohm_m2": 19.6}, "structure": {"cell": {"a": 3.555, "c": 9.864}, "sites": [["La", "1a", 0, 0, 0], ["Y", "1d", 0.5, 0.5, 0.5], ["Co", "4i", 0, 0.5, 0.2632], ["B", "2g", 0, 0, 0.3519], ["B", "2h", 0.5, 0.5, 0.1766]], "relaxed_in": "r²SCAN", "starting_structure": "a guess, made by putting other elements into another crystal's structure, and relaxing or resizing it with learned potentials"}, "ground_state": {"method": "r²SCAN", "program": "dft", "energy_above_hull_meV_per_atom": 1, "magnetic_order": "none"}, "notes_on_the_results": {"notes": ["The plasma frequency is 3.11 eV in the ab plane and 3.70 along c, with a root mean square of 3.32. On their own k-mesh, these sums have 0.42 states per eV and atom at the Fermi level.", "The resistivity times λ is 19.6 × 10⁻¹⁶ Ω m² in the ab plane and 14.0 along c, with a harmonic mean of 17.3."]}, "run_times": {"this_property": ["r²SCAN single point with band energies (10 atoms, 384 k-points, bands at 72 k-points): 17 s on 4 vCPUs (AMD EPYC).", "r²SCAN single point with band energies, 4 runs (10 atoms, 384 k-points): from 7 s (bands at 168 k-points) to 14 s (bands at 320 k-points) on 16 vCPUs (AMD EPYC), summing to 42 s.", "BoltzTraP2, band interpolation and Boltzmann transport, 3 runs (10 atoms): from 4 s (8 bands, 72 irreducible k-points) to 6 s (9 bands, 400 irreducible k-points) on 4 vCPUs (AMD EPYC), summing to 15 s.", "Together these used 13 vCPU-minutes."]}}